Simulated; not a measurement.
{"formula": "Sr3Pd3Si", "space_group": "C2/m", "property": "orbital make-up of the electronic states", "method": {"name": "r²SCAN, with Löwdin's projections of the states", "program": "our DFT code", "known_error": "In our tests on 61 crystals, our DFT code and VASP agreed within 0.05 eV on a centre and 1 point on a share nine times in ten, but another choice of orbitals often changes a share by 10 to 60% of itself, and typically moves a centre by 0.1 eV, or by 0.3 for an early metal's d and 0.7 for a metal's p."}, "notes": ["Our DFT code projects the states on free atoms' orbitals, made orthogonal by Löwdin's method, and our own script averages over energy, so counts and shares are approximate.", "A shell's centre is the mean energy of the middle 80% of its filled states, over all its element's atoms, and its marks are the means around their 10% and 90% points. Its count includes its share of the bonds, so a formally empty shell has one too.", "Energies are from the Fermi level, and states are counted down to −12 eV, or −17 for Si 3p. A shell may have gaps between its marks, so its centre is a mean and needn't be a level. Weight in a distant band can pull a mark far out, and the centre too.", "Densities of states are of both spins, and are converged to about 5%, except beside narrow peaks and in dips. Those at the Fermi level are averaged over about 0.1 eV, so beside a steep edge they take in its tail.", "The rest of the states lies in shells that aren't named, such as most elements' outer s, or in no orbital, as between the atoms. Most metals' empty p shells aren't projected on, so their neighbours' counts and shares take in part of that weight.", "The empty d shell of Sr is projected on for the shares, and not for the counts.", "The d shell of Sr is wide enough to take in part of the neighbours' states, so its weight at the Fermi level can be too high."], "structure": {"cell": {"a": 11.49, "b": 4.367, "c": 15.327, "beta": 110.15}, "sites": [["Sr", "4i", 0.0184, 0, 0.3848], ["Sr", "4i", 0.1015, 0, 0.9241], ["Sr", "4i", 0.2425, 0, 0.2269], ["Pd", "4i", 0.2995, 0, 0.4611], ["Pd", "4i", 0.3938, 0, 0.9223], ["Pd", "4i", 0.4362, 0, 0.7534], ["Si", "4i", 0.2614, 0, 0.6078]], "relaxed_in": "r²SCAN", "starting_structure": "a calculated one from the Alexandria database"}, "values": {"filled_shells": {"Pd 4d": {"electrons_per_atom": 9.6, "centre_eV": -2.98, "lower_mark_eV": -4.3, "upper_mark_eV": -1.9}, "Si 3p": {"electrons_per_atom": 3.3, "centre_eV": -2.91, "lower_mark_eV": -5.1, "upper_mark_eV": -0.4}}, "states_at_the_fermi_level_per_eV_per_atom": 0.4, "mean_states_per_eV_per_atom_in_ranges_from_the_fermi_level": {"−1.5 to 0 eV": 0.45, "−0.3 to 0 eV": 0.41, "0 to 0.3 eV": 0.41, "0 to 1.5 eV": 0.53}, "shares_at_the_fermi_level_percent": {"Sr 4d": 37, "Si 3p": 20, "Pd 4d": 16, "the rest": 27}, "states_at_the_fermi_level_per_eV_per_atom_of_its_element": {"Sr 4d": 0.35, "Pd 4d": 0.15, "Si 3p": 0.57}}, "ground_state": {"method": "r²SCAN", "program": "our DFT code", "energy_above_hull_meV_per_atom": 36, "magnetic_order": "none"}, "notes_on_the_results": {"notes": ["Within 1.5 eV of the Fermi level the density of states, per eV and atom and averaged over about 0.1 eV, is highest (0.72) at the upper end of that range. Within 1.5 eV of the Fermi level it is lowest (0.36) at −1.20 eV."]}, "run_times": {"this_property": ["Our DFT code, r²SCAN single point with density of states, 2 runs (14 atoms, 9×9×9 k-mesh, 16×16×16 k-mesh for the density of states): 4.5 to 4.9 min each on 16 vCPUs (AMD EPYC).", "Of these, the runs added for the analysis of the shells (methods run: r²SCAN) used 73 vCPU-minutes.", "Of these, the runs added for the analysis of the Fermi level (methods run: r²SCAN) used 79 vCPU-minutes.", "A calculation may also rest on runs that weren't added for it."]}}